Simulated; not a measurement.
{"formula": "CaAu11In", "space_group": "C2/m", "property": "Mössbauer parameters", "of": {"nucleus": "197Au"}, "method": {"name": "r²SCAN", "program": "dft", "known_error": "Those of linear gold(I) were 11 to 38% too small, and those of square-planar gold(III) up to 1.9 mm/s off, most of all where the measured one is near zero."}, "notes": ["Spin–orbit coupling is left out, which can move the gradients at and beside Au and In. In our tests it moved some heavy elements' by next to nothing, and Bi's in Bi₂Se₃ by over half.", "Where the asymmetry is near 1, the signs and Vzz's axis say little."], "structure": {"cell": {"a": 5.613, "b": 12.898, "c": 7.47, "beta": 110.8}, "sites": [["Ca", "2a", 0, 0, 0], ["Au", "2c", 0, 0, 0.5], ["Au", "4e", 0.25, 0.25, 0], ["Au", "8j", 0.0989, 0.3926, 0.2141], ["Au", "8j", 0.1599, 0.1753, 0.34], ["In", "2d", 0, 0.5, 0.5]], "relaxed_in": "r²SCAN", "starting_structure": "a calculated one from the Alexandria database"}, "values": {"sites": {"Au1": {"isomer_shift_mm_per_s": null, "quadrupole_splitting_mm_per_s": 1.05, "Vzz_1e21_V_per_m2": 9.88, "asymmetry": 0.04, "Vzz_axis": "at 43° to its shortest bond (to In)"}, "Au2": {"isomer_shift_mm_per_s": null, "quadrupole_splitting_mm_per_s": 2.27, "Vzz_1e21_V_per_m2": 19.1, "asymmetry": 0.87, "Vzz_axis": "at 72° to its shortest bond (to Au)"}, "Au3": {"isomer_shift_mm_per_s": null, "quadrupole_splitting_mm_per_s": -2.1, "Vzz_1e21_V_per_m2": -19.7, "asymmetry": 0.14, "Vzz_axis": "at 24° to its shortest bond (to Au)"}, "Au4": {"isomer_shift_mm_per_s": null, "quadrupole_splitting_mm_per_s": -1.43, "Vzz_1e21_V_per_m2": -12.6, "asymmetry": 0.65, "Vzz_axis": "at 19° to its shortest bond (to Au)"}}}, "ground_state": {"method": "r²SCAN", "program": "dft", "energy_above_hull_meV_per_atom": 35, "magnetic_order": "none"}, "notes_on_the_results": {"notes": ["The parameters are for atoms at rest. Velocities are for the γ ray of 77.3 keV. The splitting has the sign of eQVzz, for the ground level's tabulated quadrupole moment Q of +547 mb (Stone, IAEA, INDC(NDS)-0833, 2021). A site's number counts its element's sites in the structure's order.", "At Au1 the isomer shift comes out as +0.23 mm/s.", "At Au2 the isomer shift comes out as +0.31 mm/s.", "At Au3 the isomer shift comes out as +0.77 mm/s.", "At Au4 the isomer shift comes out as +0.58 mm/s.", "By Löwdin's projections in the DFT code, Au2's d orbitals hold 9.74 electrons, and dxy + dx²−y² − (dxz + dyz)/2 − dz² is −0.02, with z along the axis of Vzz; Au3's d orbitals hold 9.74 electrons, and dxy + dx²−y² − (dxz + dyz)/2 − dz² is +0.04, with z along the axis of Vzz; Au4's d orbitals hold 9.79 electrons, and dxy + dx²−y² − (dxz + dyz)/2 − dz² is +0.02, with z along the axis of Vzz. These counts move charge from anions to cations, so they compare only between sites with like neighbours, and to about 0.03 electron. A positive imbalance makes Vzz more positive, but uneven p orbitals, which aren't counted, often outweigh it.", "The isomer shift is against a source in Pt, from the density at the nucleus by a straight line that is fitted to the measured shifts of 12 sites. It misses those by nearly a fifth of their range, so the shift isn't given as a value."]}, "run_times": {"this_property": ["r²SCAN single point with electric field gradients (13 atoms, 756 k-points): 2.0 min on 16 vCPUs (Intel Xeon).", "r²SCAN single point with electric field gradients on a coarser k-mesh as a check (13 atoms, 384 k-points): 1.9 min on 4 vCPUs (Intel Xeon).", "r²SCAN single point (13 atoms, 384 k-points): 51 s on 16 vCPUs (Intel Xeon).", "Together these used 53 vCPU-minutes."]}}